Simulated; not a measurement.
{"formula": "Y3Ni2Ga9", "space_group": "Immm", "property": "relaxed structure and formation energy", "method": {"name": "r²SCAN", "program": "dft", "known_error": "On alloys and other crystals with few anions or none in our tests, it missed measured formation enthalpies by 0.05 eV per atom and volumes by 1.5% on average. Its competing phases and elements may have used any of our builds. Put on one zero, their energies agreed within 0.13 meV per atom in nine of ten, but about one magnetic run in fifty ended in another state."}, "notes": ["A learned potential took the relaxation's first steps, and DFT finished it. No distortion of lower symmetry was looked for, except any that an order of spins or orbitals brings, so the crystal may be unstable against one.", "The hull is built from a list of measured and predicted phases of these elements, in the same method. Most of those were relaxed by a learned potential and then loosely by DFT, which in a few left the potential's cell as it was.", "In our tests the cohesive energies of 22 transition metals missed by 0.4 eV per atom on average, and a compound carries its elements' errors in proportion.", "The states at the Fermi level are averaged over about 0.1 eV.", "A label such as Y1 counts that element's sites, in the structure's order.", "The formation energy is relative to hcp Y (ferromagnetic in r²SCAN, unlike the real metal; the moments lower that metal by about 40 meV per Y atom), ferromagnetic fcc Ni and α-Ga.", "Our list of phases has no other structure of this formula, so none was compared."], "values": {"formation_energy_eV_per_atom": -0.619, "energy_above_hull_meV_per_atom": 30, "cohesive_energy_eV_per_atom": 3.99, "band_gap_eV": 0.0, "states_at_fermi_level_per_eV_per_atom": 0.3, "unenhanced_sommerfeld_coefficient_mJ_per_K2_per_mol_of_atoms": 0.72, "density_g_per_cm3": 6.91, "volume_Å3_per_atom": 17.37, "magnetic_order": "none", "dimensions_of_bonding": 3, "is_polar": false, "nearest_neighbours_Å": {"Ni–Ga": 2.42, "Ga–Ga": 2.56, "Y–Ga": 3.0}, "neighbours": {"Y1": "12 Ga (4 at 3.11 and 8 at 3.12 Å) and 4 Ni at 3.41 Å", "Y2": "14 Ga (10 at 3.00 to 3.08 and 4 at 3.61 Å) and 2 Ni at 3.08 Å", "Ni": "8 Ga (2 at 2.42, 4 at 2.55 and 2 at 2.99 Å) and 4 Y (2 at 3.08 and 2 at 3.41 Å)", "Ga1": "4 Ga at 2.62 Å, 4 Ni at 2.99 Å and 4 Y at 3.00 Å [distorted cuboctahedron]", "Ga2": "2 Ni at 2.55 Å, 5 Ga at 2.57 to 2.99 Å and 4 Y (2 at 3.06, 1 at 3.11 and 1 at 3.61 Å)", "Ga3": "1 Ni at 2.42 Å, 4 Ga (1 at 2.56, 2 at 2.57 and 1 at 2.73 Å) and 4 Y (2 at 3.08 and 2 at 3.12 Å)"}, "shortest_distances_of_other_pairs_Å": {"Y–Y": 3.85}, "lowest_mixture_of_other_formulas": [{"formula": "YGa2", "space_group": "P6/mmm", "share_of_atoms": 0.643, "formation_energy_eV_per_atom": -0.773, "structure_is_from": "the Materials Project"}, {"formula": "Ni2Ga3", "space_group": "P-3m1", "share_of_atoms": 0.357, "formation_energy_eV_per_atom": -0.426, "structure_is_from": "the Materials Project"}], "energy_above_that_mixture_meV_per_atom": 30}, "structure": {"cell": {"a": 4.128, "b": 9.762, "c": 12.067}, "sites": [["Y", "2a", 0, 0, 0], ["Y", "4i", 0, 0, 0.3194], ["Ni", "4h", 0, 0.2222, 0.5], ["Ga", "2d", 0.5, 0, 0.5], ["Ga", "8l", 0, 0.2799, 0.1237], ["Ga", "8l", 0, 0.3691, 0.3381]], "relaxed_in": "r²SCAN", "before_relaxation": {"source": "a calculated one from the Alexandria database", "space_group": "Immm", "cell": {"a": 4.174, "b": 9.85, "c": 12.152}, "sites": [["Y", "2a", 0, 0, 0], ["Y", "4i", 0, 0, 0.3192], ["Ni", "4h", 0, 0.2197, 0.5], ["Ga", "2d", 0.5, 0, 0.5], ["Ga", "8l", 0, 0.2797, 0.1248], ["Ga", "8l", 0, 0.3696, 0.3384]]}}, "notes_on_the_results": {"notes": ["The relaxed crystal is itself among the listed phases, one from Alexandria.", "No lower state came from starting with parallel or opposed spins."]}, "run_times": {"relaxation_and_ground_state": ["The learned potential PET-OMat, first guess at the structure, which DFT may not use (14 atoms): 8 s on 4 vCPUs (AMD EPYC).", "r²SCAN single point, 7 runs: from 9 s (14 atoms, 135 k-points, light settings) to 61 s (28 atoms, 72 k-points, spin-polarised, light settings) on 4 vCPUs, summing to 3.5 min.", "r²SCAN single point, 5 runs: from 8 s (14 atoms, 135 k-points, spin-polarised, light settings) to 50 s (28 atoms, 72 k-points, spin-polarised, light settings) on 16 vCPUs, summing to 2.2 min.", "r²SCAN relaxation, 2 runs (14 atoms): 14 s (160 k-points, 6 steps) and 14 s (375 k-points, 5 steps) on 16 vCPUs (AMD EPYC).", "r²SCAN single point with band energies (14 atoms, 192 k-points, bands at 166 k-points): 36 s on 16 vCPUs (AMD EPYC).", "Together these used 66 vCPU-minutes."]}}